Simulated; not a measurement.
{"series": "The ions of TiClₙBr2, in the gas", "what_changes": "the number of Cl ligands, n", "about": "These values are gathered from the members' own records, and the series may have further members that aren't given here. A pair of members is compared in the methods that have both. The methods disagree on it if two put it in opposite orders, each by more than any stated margin, and it's otherwise too close to tell if one is within that margin. Signs are counted likewise. A percentage is null where the mean size is within the margin. Agreement between methods doesn't show that they're right.", "quantities": [{"quantity": "the vertical ionisation energy, in eV", "methods_and_checks": ["Single points in PySCF, in a triple-zeta basis with diffuse functions (quadruple zeta for CCSD(T)), on ωB97X-D3(BJ) structures, with a shared spin–orbit shift and, unless the value is vertical, zero-point energy. A member may never have been made. The check that follows covers only the members that are marked as within it. On 24 measured vertical ionisation energies of transition metals' compounds (d⁰ and d¹⁰ halides and oxides, metallocenes and two carbonyls), ωB97M-V is off by a mean of 0.22 eV (2.3%), which passes the limit of 5% that was set beforehand, as do its trends."], "members": [{"member": "TiBr2", "note": "It's within the check.", "ωB97M-V": 8.42, "PBE0-D3(BJ)": 8.28, "r²SCAN-D4": 8.15, "B2GP-PLYP-D3(BJ)": 8.29, "CCSD(T)": 8.35}, {"member": "TiClBr2", "note": "It's within the check. ωB97M-V is 0.46 eV from CCSD(T) for this value, so the main value is unsure. CCSD(T) is unsure, since its triples move it by 0.89 eV for this value.", "ωB97M-V": 9.27, "PBE0-D3(BJ)": 9.0, "r²SCAN-D4": 8.64, "B2GP-PLYP-D3(BJ)": 8.61, "CCSD(T)": 8.81}, {"member": "TiCl2Br2", "note": "It's within the check.", "ωB97M-V": 10.87, "PBE0-D3(BJ)": 10.61, "r²SCAN-D4": 10.47, "B2GP-PLYP-D3(BJ)": 10.79, "CCSD(T)": 10.87}], "agreement": {"margin": 0.05, "all methods": {"on_each_member's_sign": {"agree": 3, "disagree": 0}, "on_each_pair's_order": {"agree": 3, "disagree": 0}}, "PBE0-D3(BJ) against ωB97M-V": {"on_each_member's_sign": {"agree": 3, "disagree": 0}, "on_each_pair's_order": {"agree": 3, "disagree": 0}, "mean_difference": -0.223, "mean_absolute_difference_as_percent_of_the_mean_size": 2.3, "mean_absolute_difference_in_changes_between_members_as_percent_of_their_mean_size": 5.3}, "r²SCAN-D4 against ωB97M-V": {"on_each_member's_sign": {"agree": 3, "disagree": 0}, "on_each_pair's_order": {"agree": 3, "disagree": 0}, "mean_difference": -0.433, "mean_absolute_difference_as_percent_of_the_mean_size": 4.6, "mean_absolute_difference_in_changes_between_members_as_percent_of_their_mean_size": 14.7}, "B2GP-PLYP-D3(BJ) against ωB97M-V": {"on_each_member's_sign": {"agree": 3, "disagree": 0}, "on_each_pair's_order": {"agree": 3, "disagree": 0}, "mean_difference": -0.29, "mean_absolute_difference_as_percent_of_the_mean_size": 3.0, "mean_absolute_difference_in_changes_between_members_as_percent_of_their_mean_size": 23.7}, "CCSD(T) against ωB97M-V": {"on_each_member's_sign": {"agree": 3, "disagree": 0}, "on_each_pair's_order": {"agree": 3, "disagree": 0}, "mean_difference": -0.177, "mean_absolute_difference_as_percent_of_the_mean_size": 1.9, "mean_absolute_difference_in_changes_between_members_as_percent_of_their_mean_size": 18.8}}}, {"quantity": "the adiabatic ionisation energy, in eV", "methods_and_checks": ["Single points in PySCF, in a triple-zeta basis with diffuse functions (quadruple zeta for CCSD(T)), on ωB97X-D3(BJ) structures, with a shared spin–orbit shift and, unless the value is vertical, zero-point energy. A member may never have been made. Each ion has the lowest form that any start reached. Other isomers weren't searched for, and may lie lower. The check that follows covers only the members that are marked as within it. On 23 measured adiabatic ionisation energies of transition metals' compounds (small oxides, carbonyls, Cp compounds and three monofluorides), ωB97M-V is off by a mean of 0.22 eV (2.9%), which passes the limit of 5% that was set beforehand, as do its trends."], "members": [{"member": "TiBr2", "ωB97M-V": 8.11, "PBE0-D3(BJ)": 7.97, "r²SCAN-D4": 7.81, "B2GP-PLYP-D3(BJ)": 7.97, "CCSD(T)": 8.0}, {"member": "TiClBr2", "note": "ωB97M-V is 0.41 eV from CCSD(T) for this value, so the main value is unsure. CCSD(T) is unsure, since its triples move it by 0.80 eV for this value.", "ωB97M-V": 9.02, "PBE0-D3(BJ)": 8.78, "r²SCAN-D4": 8.47, "B2GP-PLYP-D3(BJ)": 8.45, "CCSD(T)": 8.61}, {"member": "TiCl2Br2", "ωB97M-V": 10.44, "PBE0-D3(BJ)": 10.31, "r²SCAN-D4": 10.32, "B2GP-PLYP-D3(BJ)": 10.45, "CCSD(T)": 10.53}], "agreement": {"margin": 0.05, "all methods": {"on_each_member's_sign": {"agree": 3, "disagree": 0}, "on_each_pair's_order": {"agree": 3, "disagree": 0}}, "PBE0-D3(BJ) against ωB97M-V": {"on_each_member's_sign": {"agree": 3, "disagree": 0}, "on_each_pair's_order": {"agree": 3, "disagree": 0}, "mean_difference": -0.17, "mean_absolute_difference_as_percent_of_the_mean_size": 1.8, "mean_absolute_difference_in_changes_between_members_as_percent_of_their_mean_size": 4.7}, "r²SCAN-D4 against ωB97M-V": {"on_each_member's_sign": {"agree": 3, "disagree": 0}, "on_each_pair's_order": {"agree": 3, "disagree": 0}, "mean_difference": -0.323, "mean_absolute_difference_as_percent_of_the_mean_size": 3.5, "mean_absolute_difference_in_changes_between_members_as_percent_of_their_mean_size": 18.5}, "B2GP-PLYP-D3(BJ) against ωB97M-V": {"on_each_member's_sign": {"agree": 3, "disagree": 0}, "on_each_pair's_order": {"agree": 3, "disagree": 0}, "mean_difference": -0.233, "mean_absolute_difference_as_percent_of_the_mean_size": 2.6, "mean_absolute_difference_in_changes_between_members_as_percent_of_their_mean_size": 24.9}, "CCSD(T) against ωB97M-V": {"on_each_member's_sign": {"agree": 3, "disagree": 0}, "on_each_pair's_order": {"agree": 3, "disagree": 0}, "mean_difference": -0.143, "mean_absolute_difference_as_percent_of_the_mean_size": 2.2, "mean_absolute_difference_in_changes_between_members_as_percent_of_their_mean_size": 21.5}}}, {"quantity": "the adiabatic electron affinity, in eV", "methods_and_checks": ["Single points in PySCF, in a triple-zeta basis with diffuse functions (quadruple zeta for CCSD(T)), on ωB97X-D3(BJ) structures, with a shared spin–orbit shift and, unless the value is vertical, zero-point energy. A member may never have been made. Each ion has the lowest form that any start reached. Other isomers weren't searched for, and may lie lower. The check that follows covers only the members that are marked as within it. On 36 measured adiabatic electron affinities of transition metals' compounds (mostly oxides and carbonyls, with only two halides), ωB97M-V is off by a mean of 0.20 eV (9.8%), which passes the limit of 12% that was set beforehand, as do its trends."], "members": [{"member": "TiBr2", "note": "The methods disagree on the spin of TiBr2⁻: in CCSD(T) the doublet, at the neutral's structure, is 0.09 eV below the relaxed quartet that is given, in electronic energy. The methods disagree on the spin of TiBr2⁻: the doublet is lower in ωB97M-V, by up to 0.08 eV. The relaxed TiBr2⁻ is taken as the quartet in every method.", "ωB97M-V": 1.41, "PBE0-D3(BJ)": 1.49, "r²SCAN-D4": 1.53, "B2GP-PLYP-D3(BJ)": 1.35, "CCSD(T)": 1.31}, {"member": "TiClBr2", "ωB97M-V": 2.37, "PBE0-D3(BJ)": 2.2, "r²SCAN-D4": 1.99, "B2GP-PLYP-D3(BJ)": 2.14, "CCSD(T)": 2.13}, {"member": "TiCl2Br2", "note": "ωB97M-V is 0.43 eV from CCSD(T) for this value, so the main value is unsure. CCSD(T) is unsure, since its triples move it by 0.73 eV for this value.", "ωB97M-V": 3.21, "PBE0-D3(BJ)": 2.91, "r²SCAN-D4": 2.52, "B2GP-PLYP-D3(BJ)": 2.64, "CCSD(T)": 2.78}], "agreement": {"margin": 0.05, "all methods": {"on_each_member's_sign": {"agree": 3, "disagree": 0}, "on_each_pair's_order": {"agree": 3, "disagree": 0}}, "PBE0-D3(BJ) against ωB97M-V": {"on_each_member's_sign": {"agree": 3, "disagree": 0}, "on_each_pair's_order": {"agree": 3, "disagree": 0}, "mean_difference": -0.13, "mean_absolute_difference_as_percent_of_the_mean_size": 7.9, "mean_absolute_difference_in_changes_between_members_as_percent_of_their_mean_size": 21.1}, "r²SCAN-D4 against ωB97M-V": {"on_each_member's_sign": {"agree": 3, "disagree": 0}, "on_each_pair's_order": {"agree": 3, "disagree": 0}, "mean_difference": -0.317, "mean_absolute_difference_as_percent_of_the_mean_size": 17.0, "mean_absolute_difference_in_changes_between_members_as_percent_of_their_mean_size": 45.0}, "B2GP-PLYP-D3(BJ) against ωB97M-V": {"on_each_member's_sign": {"agree": 3, "disagree": 0}, "on_each_pair's_order": {"agree": 3, "disagree": 0}, "mean_difference": -0.287, "mean_absolute_difference_as_percent_of_the_mean_size": 12.3, "mean_absolute_difference_in_changes_between_members_as_percent_of_their_mean_size": 28.3}, "CCSD(T) against ωB97M-V": {"on_each_member's_sign": {"agree": 3, "disagree": 0}, "on_each_pair's_order": {"agree": 3, "disagree": 0}, "mean_difference": -0.257, "mean_absolute_difference_as_percent_of_the_mean_size": 11.0, "mean_absolute_difference_in_changes_between_members_as_percent_of_their_mean_size": 18.3}}}, {"quantity": "the peak of the total cross section for ionisation by electrons, in Å²", "methods_and_checks": ["The binary-encounter-Bethe (BEB) model, on PySCF's Hartree–Fock orbitals with its threshold moved to DFT's ionisation energy, or on G₀W₀'s levels from ωB97X-D3(BJ). Both have core potentials beyond Ne. On 1 measured peak cross section of a transition metal's compound, BEB on Hartree–Fock's levels is off by 0.30 Å² (2.0%), but that is too few to judge."], "members": [{"member": "TiBr2", "BEB on Hartree–Fock's levels": 11.6, "BEB on G₀W₀'s levels": 12.7}, {"member": "TiClBr2", "BEB on Hartree–Fock's levels": 13.7, "BEB on G₀W₀'s levels": 15.2}, {"member": "TiCl2Br2", "BEB on Hartree–Fock's levels": 15.9, "BEB on G₀W₀'s levels": 18.2}], "agreement": {"BEB on G₀W₀'s levels against BEB on Hartree–Fock's levels": {"on_each_member's_sign": {"agree": 3, "disagree": 0}, "on_each_pair's_order": {"agree": 3, "disagree": 0}, "mean_difference": 1.63, "mean_absolute_difference_as_percent_of_the_mean_size": 11.9, "mean_absolute_difference_in_changes_between_members_as_percent_of_their_mean_size": 27.9}}}, {"quantity": "the mean static electronic polarisability, in Å³", "methods_and_checks": ["ωB97M-V without its VV10 term, in PySCF, with all electrons in x2c-TZVPPall and diffuse functions. The polarisability is the electronic part alone, from the dipole in small static fields. The check that follows covers only the members that are marked as within it. On 16 measured polarisabilities (of hydrides, halides, three metallocenes and OsO4), ωB97M-V is off by a mean of 0.31 Å³ (3.6%), which passes the limit of 6% that was set beforehand, as do its trends."], "members": [{"member": "TiBr2", "ωB97M-V": 12.0}, {"member": "TiClBr2", "ωB97M-V": 13.8}, {"member": "TiCl2Br2", "ωB97M-V": 16.2}]}]}